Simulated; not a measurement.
{"formula": "C10H18P2Pb", "space_group": "C2/c", "property": "relaxed structure and formation energy", "method": {"name": "r²SCAN+rVV10", "program": "dft", "known_error": "On molecular and organic crystals with hydrogen in our tests, none with a Hubbard U, it put 14 formation energies 0.1 eV per atom below their measured enthalpies, and made volumes 5% too small, on average. Its competing phases and elements may have used any of our builds. Put on one zero, their energies agreed within 0.13 meV per atom in nine of ten, but about one magnetic run in fifty ended in another state."}, "notes": ["The values with spin–orbit coupling rest on a further run, with no atom moved. All the others leave it out.", "The hull is built from a list of measured and predicted phases of these elements, in the same method. Most of those were relaxed by a learned potential and then loosely by DFT, which in a few left the potential's cell as it was.", "Without spin–orbit coupling, which lowers free atoms of Tl, Pb, Bi and Po, the cohesive energy is too high.", "The formation energy leaves out zero-point energy, which matters with so much hydrogen.", "The cohesive energy is relative to free atoms, and not to free molecules.", "An organic compound can lie far above the hull and still keep, since its bonds change only over high barriers.", "The groups are judged by their atoms' distances, and leave out bonds to metals.", "A label such as C1 counts that element's sites, in the structure's order.", "Our list of phases has no other structure of this formula, so none was compared.", "In a crystal of molecules, the gap in r²SCAN+rVV10 was typically 35 to 45% narrower than by G₀W₀ in our tests.", "With spin–orbit coupling a gap in r²SCAN+rVV10 is usually too narrow, so it needn't be nearer the real one than the gap without."], "structure": {"cell": {"a": 19.523, "b": 5.924, "c": 10.453, "beta": 95.58}, "sites": [["Pb", "4e", 0, 0.1006, 0.25], ["C", "8f", 0.0581, 0.2816, 0.7948], ["C", "8f", 0.1321, 0.3001, 0.8502], ["C", "8f", 0.1418, 0.1881, 0.9827], ["C", "8f", 0.1518, 0.4493, 0.3661], ["C", "8f", 0.1798, 0.1902, 0.7602], ["P", "8f", 0.0209, 0.2983, 0.6306], ["H", "8f", 0.1084, 0.2673, 0.048], ["H", "8f", 0.1182, 0.3654, 0.4291], ["H", "8f", 0.1292, 0.0086, 0.977], ["H", "8f", 0.1469, 0.3644, 0.2728], ["H", "8f", 0.1693, 0.0098, 0.7494], ["H", "8f", 0.1733, 0.2676, 0.6647], ["H", "8f", 0.195, 0.206, 0.0247], ["H", "8f", 0.2051, 0.4311, 0.4081], ["H", "8f", 0.2336, 0.2111, 0.7979]], "relaxed_in": "r²SCAN+rVV10", "before_relaxation": {"source": "a measured one from the Crystallography Open Database", "space_group": "C2/c", "cell": {"a": 19.824, "b": 6.056, "c": 10.65, "beta": 96.01}, "sites": [["Pb", "4e", 0, 0.0865, 0.25], ["C", "8f", 0.0578, 0.2843, 0.7948], ["C", "8f", 0.1306, 0.3028, 0.85], ["C", "8f", 0.1402, 0.1937, 0.9809], ["C", "8f", 0.1495, 0.4517, 0.3657], ["C", "8f", 0.1777, 0.1929, 0.7625], ["P", "8f", 0.0203, 0.3006, 0.633], ["H", "8f", 0.1114, 0.2682, 0.0373], ["H", "8f", 0.1201, 0.3813, 0.4224], ["H", "8f", 0.1274, 0.0376, 0.9732], ["H", "8f", 0.1435, 0.3788, 0.2831], ["H", "8f", 0.1655, 0.0369, 0.7512], ["H", "8f", 0.1729, 0.2672, 0.6803], ["H", "8f", 0.1878, 0.2056, 0.0156], ["H", "8f", 0.1969, 0.4387, 0.4014], ["H", "8f", 0.2248, 0.2047, 0.8003]]}}, "values": {"formation_energy_eV_per_atom": -0.062, "energy_above_hull_meV_per_atom": 129, "cohesive_energy_eV_per_atom": 4.23, "band_gap_eV": 2.15, "gap_is_direct": true, "least_direct_gap_eV": 2.15, "density_g_per_cm3": 2.25, "volume_Å3_per_atom": 9.7, "magnetic_order": "none", "formation_energy_with_spin_orbit_eV_per_atom": -0.058, "band_gap_with_spin_orbit_eV": 1.98, "least_direct_gap_with_spin_orbit_eV": 1.98, "covalent_groups_of_non_metals_per_formula_unit": {"C10H18P2": 1}, "dimensions_of_bonding": 0, "is_polar": false, "nearest_neighbours_Å": {"C–H": 1.09, "C–C": 1.51, "C–P": 1.8, "Pb–C": 2.55}, "neighbours": {"Pb": "2 C at 2.55 Å and 2 P at 2.72 Å [PbC₂P₂, all to one side, with angles of 40, 55 and 59°]", "C1": "1 C at 1.51 Å, 2 P at 1.80 Å and 1 Pb at 2.55 Å", "C2": "4 C (1 at 1.51, 2 at 1.53 and 1 at 1.54 Å)", "C3, C4 and C5": "3 H at 1.09 to 1.10 Å and 1 C at 1.53 to 1.54 Å", "P": "2 C at 1.80 Å (82° apart) and 1 Pb at 2.72 Å", "H1, H2, H3, H4, H5, H6, H7, H8 and H9": "1 C at 1.09 to 1.10 Å"}, "lowest_mixture_of_other_formulas": [{"formula": "CH4", "space_group": "I-43m", "share_of_atoms": 0.726, "formation_energy_eV_per_atom": -0.258, "structure_is_from": "the Materials Project"}, {"formula": "C", "share_of_atoms": 0.177}, {"formula": "PbP7", "space_group": "P2_1/c", "share_of_atoms": 0.054, "formation_energy_eV_per_atom": -0.044, "structure_is_from": "the Materials Project"}, {"formula": "Pb3P2", "space_group": "R-3m", "share_of_atoms": 0.042, "formation_energy_eV_per_atom": -0.034, "structure_is_from": "Alexandria"}], "energy_above_that_mixture_meV_per_atom": 129}, "measured": ["Measured at 173 K: a = 19.824 Å, b = 6.056 Å, c = 10.650 Å and β = 96.01° (Francis and Hitchcock, Organometallics, 2003; COD 4062099). The relaxed volume is 5.4% smaller. In the measured cell, the relaxed fractional coordinates put every atom but H within 0.09 Å of its measured place, and every H within 0.19 Å. A measured place of H is often rough, above all where it was found with X-rays, which hardly see H and put it too near the atom that it is bonded to."], "notes_on_the_results": {"notes": ["DFT reaches this structure both by itself and after a learned potential has taken the relaxation's first steps. No distortion of lower symmetry was looked for, except any that an order of spins or orbitals brings, so the crystal may be unstable against one.", "Its volume ends 5% smaller than in the measured structure from which it began. The calculation leaves out thermal and zero-point expansion.", "The strongest bonds, judged by their lengths, form separate PbC₁₀P₂H₁₈ groups, and the shortest contact between those is H–H at 2.26 Å. Between atoms other than H it is P–P at 3.66 Å.", "The formation energy is relative to fcc Pb, graphite, black P (measured enthalpies usually start from red P or else from white P, which lies higher) and H₂ molecules.", "No moments survive from a start with parallel spins.", "The band gap is direct, at the zone-boundary point k = (1, 0, 0). Here k is in the reciprocal axes of the conventional cell."]}, "run_times": {"relaxation_and_ground_state": ["The learned potential PET-MAD, first guess at the structure, which DFT may not use (62 atoms): 21 s on 4 vCPUs (Intel Xeon).", "r²SCAN+rVV10 single point, 3 runs (62 atoms): from 9 s (12 k-points) to 14 s (16 k-points, spin-polarised) on 16 vCPUs (AMD EPYC), summing to 33 s.", "r²SCAN+rVV10 relaxation, 5 runs (62 atoms): from 10 s (16 k-points, 2 steps) to 22 s (80 k-points, 2 steps) on 16 vCPUs (AMD EPYC), summing to 82 s.", "r²SCAN+rVV10 single point with band energies, 2 runs (62 atoms, 16 k-points): 9 s (bands at 13 k-points) and 16 s (bands at 53 k-points) on 16 vCPUs (AMD EPYC).", "r²SCAN+rVV10+SOC single point with band energies, 2 runs (62 atoms, 12 k-points): 19 s (bands at 8 k-points) and 26 s (with a search for the band edges over many further k-points) on 16 vCPUs (AMD EPYC).", "Together these used 51 vCPU-minutes."]}}